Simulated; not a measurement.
{"formula": "InHfS2", "space_group": "P3m1", "property": "relaxed structure and formation energy", "method": {"name": "r²SCAN+rVV10", "program": "dft", "known_error": "On layered crystals in our tests, it missed measured formation enthalpies by 0.08 eV per atom and volumes by 1.9% on average. Its competing phases and elements may have used any of our builds. Put on one zero, their energies agreed within 0.13 meV per atom in nine of ten, but about one magnetic run in fifty ended in another state."}, "notes": ["A learned potential took the relaxation's first steps, and DFT finished it. No distortion of lower symmetry was looked for, except any that an order of spins or orbitals brings, so the crystal may be unstable against one.", "The values with spin–orbit coupling rest on a further run, with no atom moved. All the others leave it out.", "The hull is built from a list of measured and predicted phases of these elements, in the same method. Most of those were relaxed by a learned potential and then loosely by DFT, which in a few left the potential's cell as it was.", "In our tests the cohesive energies of 22 transition metals missed by 0.4 eV per atom on average, and a compound carries its elements' errors in proportion.", "The states at the Fermi level are averaged over about 0.1 eV.", "A label such as S1 counts that element's sites, in the structure's order.", "The formation energy is relative to fcc In, hcp Hf and orthorhombic S₈.", "Our list of phases has no other structure of this formula, so none was compared."], "structure": {"cell": {"a": 3.533, "c": 8.744}, "sites": [["In", "1a", 0, 0, 0], ["Hf", "1b", "1/3", "2/3", 0.4998], ["S", "1a", 0, 0, 0.6724], ["S", "1c", "2/3", "1/3", 0.3281]], "relaxed_in": "r²SCAN+rVV10", "before_relaxation": {"source": "a calculated one from the Alexandria database", "space_group": "P3m1", "cell": {"a": 3.564, "c": 8.881}, "sites": [["In", "1a", 0, 0, 0], ["Hf", "1b", "1/3", "2/3", 0.4993], ["S", "1a", 0, 0, 0.6694], ["S", "1c", "2/3", "1/3", 0.3298]]}}, "values": {"formation_energy_eV_per_atom": -1.297, "energy_above_hull_meV_per_atom": 58, "cohesive_energy_eV_per_atom": 5.17, "band_gap_eV": 0.0, "states_at_fermi_level_per_eV_per_atom": 0.41, "unenhanced_sommerfeld_coefficient_mJ_per_K2_per_mol_of_atoms": 0.97, "density_g_per_cm3": 6.28, "volume_Å3_per_atom": 23.62, "magnetic_order": "none", "formation_energy_with_spin_orbit_eV_per_atom": -1.293, "band_gap_with_spin_orbit_eV": 0.0, "states_at_fermi_level_with_spin_orbit_per_eV_per_atom": 0.41, "dimensions_of_bonding": 2, "is_polar": true, "nearest_neighbours_Å": {"Hf–S": 2.53, "In–S": 2.86}, "neighbours": {"In": "1 S at 2.86 Å and 6 In at 3.53 Å", "Hf": "6 S (3 at 2.53 and 3 at 2.54 Å) and 6 Hf at 3.53 Å [HfS₆ octahedron]", "S1": "3 Hf at 2.54 Å and 1 In at 2.86 Å", "S2": "3 Hf at 2.53 Å"}, "lowest_mixture_of_other_formulas": [{"formula": "HfS2", "space_group": "P-3m1", "share_of_atoms": 0.75, "formation_energy_eV_per_atom": -1.806, "structure_is_from": "the Materials Project"}, {"formula": "In", "share_of_atoms": 0.25}], "energy_above_that_mixture_meV_per_atom": 58}, "notes_on_the_results": {"notes": ["Through its 6 S, Hf shares edges with 6 Hf. That count leaves out In.", "The strongest bonds, judged by their lengths, form layers, and the shortest contact between those is In–S at 3.52 Å.", "No lower state came from starting with parallel or opposed spins."]}, "run_times": {"relaxation_and_ground_state": ["The learned potential PET-MAD, first guess at the structure, which DFT may not use (4 atoms): 12 s on 4 vCPUs (AMD EPYC).", "r²SCAN+rVV10 single point, 6 runs: from 7 s (4 atoms, 144 k-points, spin-polarised) to 33 s (4 atoms, 400 k-points, spin-polarised, light settings) on 4 vCPUs, summing to 85 s.", "r²SCAN+rVV10 single point, 2 runs (8 atoms, 200 k-points, spin-polarised, light settings): 7 to 11 s each on 16 vCPUs (Intel Xeon).", "r²SCAN+rVV10 relaxation (4 atoms, 432 k-points, 7 steps): 53 s on 4 vCPUs (Intel Xeon).", "r²SCAN+rVV10 relaxation (4 atoms, 2,888 k-points, 6 steps): 24 s on 16 vCPUs (Intel Xeon).", "r²SCAN+rVV10 single point with band energies (4 atoms, 605 k-points, bands at 316 k-points): 49 s on 4 vCPUs (Intel Xeon).", "r²SCAN+rVV10 single point with density of states (4 atoms, 1,792 k-points): 9 s on 16 vCPUs (AMD EPYC).", "r²SCAN+rVV10+SOC single point with density of states (4 atoms, 1,792 k-points): 35 s on 16 vCPUs (Intel Xeon).", "Together these used 36 vCPU-minutes."]}}